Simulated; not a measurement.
{"formula": "LiAgPbBr4", "space_group": "Imma", "property": "effective masses", "method": {"name": "r²SCAN+rVV10 without spin–orbit coupling or phonons, as the bare bands' conductivity masses, averaged over each edge's carriers at 300 K", "program": "The DFT code and BoltzTraP2 26.3.1", "known_error": "Without spin–orbit coupling, masses in compounds of Tl, Pb, Bi, Po or At can be far off, and in our tests on two lead chalcogenides were about four times the measured ones or more."}, "notes": ["A carrier's mass is the harmonic mean over directions.", "The distance to the next band is the least at one k-point, among the states within 0.1 eV of the edge.", "Spin–orbit coupling on its heavy atoms can change the masses markedly.", "Coordinates of k are in the reciprocal axes of the conventional cell.", "The remaining notes are on the crystal's structure and ground state.", "r²SCAN+rVV10 puts Cu's and Ag's filled d levels too high, so such a compound's gap is typically 1 to 2 eV too narrow, and can close.", "With spin–orbit coupling a gap in r²SCAN+rVV10 is usually too narrow, so it needn't be nearer the real one than the gap without."], "caution": "Some of these results are doubtful; see the notes after them.", "structure": {"cell": {"a": 8.099, "b": 8.626, "c": 11.692}, "sites": [["Li", "4c", 0.25, 0.25, 0.25], ["Ag", "4e", 0, 0.25, 0.6621], ["Pb", "4a", 0, 0, 0], ["Br", "8h", 0, 0.0338, 0.2553], ["Br", "8i", 0.2407, 0.25, 0.4923]], "relaxed_in": "r²SCAN+rVV10", "starting_structure": "a calculated one from the Alexandria database"}, "values": {"electron_mass_mₑ": 0.53, "electron_masses_by_direction_mₑ": {"along b": 0.31, "along c": 0.74, "along a": 0.88}, "electron_density_of_states_mass_mₑ": 1.2, "effective_density_of_conduction_states_at_300_K_per_cm3": 3.2e+19, "conduction_bottom_at": "zone-boundary point k = (0.5, 0, 0.5)", "distance_to_the_next_conduction_band_eV": 0.14, "hole_mass_mₑ": 2.7, "hole_masses_by_direction_mₑ": {"along b": 1.9, "along c": 2.4, "along a": 5.8}, "hole_density_of_states_mass_mₑ": 5.5, "effective_density_of_valence_states_at_300_K_per_cm3": 3.3e+20, "valence_top_at": "near k = (0, 0.2, 1)", "distance_to_the_next_valence_band_eV": 0.09}, "ground_state": {"method": "r²SCAN+rVV10", "program": "dft", "energy_above_hull_meV_per_atom": 46, "magnetic_order": "none"}, "notes_on_the_results": {"notes": ["With spin–orbit coupling the conduction bottom is at Γ, so the electrons' masses may differ from these."]}, "run_times": {"this_property": ["r²SCAN+rVV10 single point with band energies, 6 runs (14 atoms, 3×3×3 k-mesh): from 10 s (bands at 27 k-points) to 25 s (bands at 253 k-points) on 16 vCPUs, summing to 1.7 min.", "r²SCAN+rVV10 single point with band energies (14 atoms, 3×3×3 k-mesh, bands at 1 k-point): 12 s on 4 vCPUs (Intel Xeon).", "BoltzTraP2, band interpolation and Boltzmann transport (14 atoms, 8 bands, 617 irreducible k-points): 17 s on 4 vCPUs (AMD EPYC).", "Together these used 30 vCPU-minutes."]}}